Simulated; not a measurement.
{"formula": "Hf2ZrAg", "space_group": "P4/mmm", "property": "plasma frequency and Fermi velocity", "method": {"name": "r²SCAN", "program": "The DFT code and BoltzTraP2 26.3.1", "known_error": "In our tests on 28 metals, its plasma frequencies missed the measured ones by 13% in the median and were mostly too high, most of all in the magnets Fe and FeSn, at 1.7 and 2.6 times the measured."}, "notes": ["BoltzTraP2 interpolated the bands from 550 irreducible k-points. The sums over the Fermi surface are at 300 K, without spin–orbit coupling. The plasma frequency is Drude's, unscreened. All electrons are taken to have one mean free path λ, which isn't calculated. Correlations that make electrons heavier are left out."], "structure": {"cell": {"a": 3.189, "c": 8.292}, "sites": [["Hf", "2g", 0, 0, 0.2623], ["Zr", "1c", 0.5, 0.5, 0], ["Ag", "1d", 0.5, 0.5, 0.5]], "relaxed_in": "r²SCAN", "starting_structure": "a calculated one from the Alexandria database"}, "values": {"plasma_frequency_eV": 3.25, "rms_fermi_velocity_1e5_m_per_s": 3.44, "resistivity_times_mean_free_path_1e-16_ohm_m2": 17.7, "lowest_plasma_frequency_eV": 2.81, "highest_plasma_frequency_eV": 3.44, "resistivity_times_mean_free_path_along_best_axis_1e-16_ohm_m2": 15.4, "resistivity_times_mean_free_path_along_worst_axis_1e-16_ohm_m2": 24.9}, "ground_state": {"method": "r²SCAN", "program": "dft", "energy_above_hull_meV_per_atom": 70, "magnetic_order": "none"}, "notes_on_the_results": {"notes": ["The plasma frequency is 3.44 eV in the ab plane and 2.81 along c, with a root mean square of 3.25. On their own k-mesh, these sums have 0.72 states per eV and atom at the Fermi level.", "The resistivity times λ is 15.4 × 10⁻¹⁶ Ω m² in the ab plane and 24.9 along c, with a harmonic mean of 17.7."]}, "run_times": {"this_property": ["r²SCAN single point with band energies, 5 runs (4 atoms, 576 k-points): from 13 s (bands at 93 k-points) to 24 s (bands at 550 k-points) on 4 vCPUs (AMD EPYC), summing to 99 s.", "BoltzTraP2, band interpolation and Boltzmann transport, 3 runs (4 atoms, 5 bands): from 5 s (234 irreducible k-points) to 7 s (550 irreducible k-points) on 4 vCPUs (AMD EPYC), summing to 18 s.", "Together these used 7.8 vCPU-minutes."]}}